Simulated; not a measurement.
{"formula": "Mg3ZnV8O16", "space_group": "C2", "property": "Bader charges", "method": {"name": "r²SCAN+U (U = 1 eV on V), with Bader's analysis of the density", "program": "our DFT code", "known_error": "In our tests on over 100 crystals, our DFT code's and VASP's mean charges of an element differed by 0.01 e in the median, and by about 0.3 e at most, in perchlorates, where our DFT code's match a calculation with all the electrons."}, "notes": ["Sites are numbered by element in the order of the structure's list, and are given only where an element's atoms differ by 0.05 e or more.", "A Bader charge is not an oxidation state: in a salt it's usually smaller, and in an alloy it also counts how the atoms share the space.", "Our own script averages the atoms' charges, and gives any maximum of the density on a bond between two like atoms of a non-metal or metalloid to those atoms.", "The remaining notes are on the crystal's structure and ground state.", "In our tests on oxides, the gap in r²SCAN with a U missed measured ones by 0.5 eV on average, and was about as often too wide as too narrow.", "r²SCAN+U can choose the wrong magnetic order, or give one to a crystal that really has none.", "With a U, an order of the d orbitals can distort a crystal far more than it really does."], "structure": {"cell": {"a": 8.468, "b": 8.34, "c": 8.468, "beta": 90}, "sites": [["Mg", "2a", 0, 0, 0], ["Mg", "4c", 0.2499, 0.2499, 0.749], ["Zn", "2b", 0, 0.4998, 0.5], ["V", "4c", 0.124, 0.1249, 0.3745], ["V", "4c", 0.1238, 0.3755, 0.1258], ["V", "4c", 0.1241, 0.625, 0.874], ["V", "4c", 0.1239, 0.8753, 0.6252], ["O", "4c", 0.1115, 0.8857, 0.3807], ["O", "4c", 0.1118, 0.3854, 0.8806], ["O", "4c", 0.1196, 0.1146, 0.611], ["O", "4c", 0.12, 0.615, 0.1111], ["O", "4c", 0.1307, 0.1357, 0.1385], ["O", "4c", 0.1308, 0.6353, 0.6381], ["O", "4c", 0.1389, 0.3649, 0.3702], ["O", "4c", 0.1388, 0.8648, 0.8693]], "relaxed_in": "r²SCAN+U (U = 1 eV on V)", "starting_structure": "a guess, made by putting other elements into another crystal's structure, and relaxing or resizing it with learned potentials"}, "values": {"mean_charges_e": {"Mg": 1.75, "Zn": 1.33, "V": 1.93, "O": -1.38}, "charges_of_unlike_sites_e": {"O1": -1.4, "O2": -1.4, "O3": -1.4, "O4": -1.4, "O5": -1.4, "O6": -1.31, "O7": -1.31, "O8": -1.4}, "mean_basin_volumes_Å3": {"Mg": 5.2, "Zn": 10.8, "V": 7.8, "O": 13.1}}, "ground_state": {"method": "r²SCAN+U", "program": "our DFT code", "energy_above_hull_meV_per_atom": 0, "magnetic_order": "antiferromagnetic"}, "notes_on_the_results": {"notes": ["The remaining notes are on the crystal's structure and ground state.", "The crystal's structure is within 0.1 Å of space group C222.", "The crystal's relaxation began in space group P-4m2 with 28 atoms in the primitive cell, and didn't keep that symmetry."]}, "run_times": {"this_property": ["Our DFT code, r²SCAN+U single point with Bader charges (56 atoms, 90 k-points, spin-polarised): 4.8 min on 16 vCPUs (AMD EPYC)."]}}